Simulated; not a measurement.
{"reaction": "RuCpEt(CO)2 + H2O → RuEt(OH)(CO)2 + CpH", "what": "Exchange of Cp in dicarbonyl(cyclopentadienyl)(ethyl)ruthenium with H2O, in the gas", "ligands": {"Cp": "cyclopentadienyl", "Et": "ethyl", "CO": "carbonyl", "OH": "hydroxo"}, "about": "Each species is calculated as one uncharged molecule in vacuum, in its lowest form found, whatever its form in a real solid, liquid or vapour. Molecules are chosen to fill series, and some have never been made.", "series": ["Exchange of Cp in RuCpEt(CO)2 with a co-reactant, in the gas"], "method": {"program": "The DFT code, in Gaussian basis sets, with all electrons and scalar relativity (X2C).", "structures": "Shapes, conformers and spins were searched with the learned potential OrbMol-v2. The lowest few of each spin were then relaxed in PBE0-D3(BJ), which also gave the harmonic vibrations. That used x2c-TZVPPall on C and H, and the energies' basis on other atoms.", "energies": "Single points on those structures, each with a search for lower electronic states, in x2c-TZVPPall (quadruple zeta from K on) with added diffuse functions, and with no counterpoise correction. Open shells are unrestricted, and so is a singlet where that lowers it. Each species has the spin that is lowest in ωB97M-V, which is the main method. ωB97M(2) is a double hybrid. Its second-order term can fail badly for a partly filled d shell, above all in the first row.", "CCSD(T)": "On restricted Hartree–Fock orbitals, in x2c-TZVPPall, plus MP2's change on going to x2c-QZVPPall with added diffuse functions. Hf to Hg instead have cc-pwCVTZ-PP and cc-pwCVQZ-PP, with core potentials. The valence is correlated, with any shells just under it, and the rest is frozen. It isn't extrapolated to a complete basis.", "thermal_terms": "An ideal gas at 1 bar, of rigid rotors with PBE0-D3(BJ)'s unscaled harmonic vibrations. The entropy of modes under about 100 cm⁻¹ is damped by Grimme's formula. Only one conformer counts, so entropies and free energies of floppy molecules are rough. All the methods share these terms, and the spin–orbit shift.", "charges_and_bond_orders": "Intrinsic charges and spin populations come from the DFT code's own form of intrinsic atomic orbitals, and bond orders are Wiberg–Mayer indices in similar orbitals.", "spin_orbit_coupling": "Its shift is that of self-consistent two-component PBE0, in a triple-zeta basis with spin–orbit core potentials on heavy atoms. A light degenerate radical has its first-order lowering instead, and a free F, Cl or Br atom has its hydride's shift plus that lowering (an atom's from the DFT code's built-in PBE atom)."}, "check_against_measurements": "This reaction counts as unchecked, as the check had too few cases like it. On 30 measured exchange enthalpies (nearly all the mean, per ligand, of replacing all of a centre's halides, methyls or hydrides with HF or water), ωB97M-V is off by a mean of 5 kJ/mol (11%), and passes the marks that were set beforehand.", "check_of_the_search": "Of 139 random reactions that were searched again, with 2.5 times the effort and other random starts, 0 of 263 species and 2 of 32 saddles came out over 4 kJ/mol lower. The largest fall in a barrier was 41 kJ/mol (13%). The reaction enthalpies moved by a mean of 0.1 kJ/mol (0.04%). That leaves out 1 whose repeat hadn't ended.", "products_less_reactants": {"enthalpy_at_298_K_kJ_per_mol": {"ωB97M-V": 194.5, "PBE0-D3(BJ)": 177.3, "r²SCAN-D4": 156.2, "ωB97M(2)": 210.2, "CCSD(T)": 194.9}, "agreement": "The 5 values agree on its sign. They span 54 kJ/mol, or 28% of ωB97M-V's.", "its_parts_kJ_per_mol": {"ωB97M-V electronic energy": 198.1, "spin–orbit shift": -0.1, "PBE0-D3(BJ) zero-point energy": -0.9, "heating to 298 K": -2.7}, "PBE0-D3(BJ)_entropy_at_298_K_J_per_mol_K": 36, "ωB97M-V_Gibbs_energy_at_1_bar_kJ_per_mol": {"298 K": 184, "500 K": 176, "700 K": 169}, "D3(BJ)_dispersion's_part_of_PBE0's_value_kJ_per_mol": 11.1}, "barrier": {"path": "One step, in the reactant's spin, in which one molecule of the co-reactant binds to the centre, and passes a hydrogen to the leaving ligand's donor atom. No other mechanism was searched, and one may be faster. Any complex of the two reactants isn't calculated here. Where a Lewis acid meets a base such as NH3 or H2O, the barrier from their complex can be higher by 100 kJ/mol or more.", "search": "It's the lowest found in 24 tries with the learned potential OrbMol-v2, refined in PBE0-D3(BJ). Only the potential's own saddle, which lies close by, was followed downhill to both sides.", "check_against_measurements": "This kind of step is unchecked, as the check had no such case. A check on 9 measured activation energies (of β-hydride elimination from alkyls of B, Al and Ga, and of the decay of SiH4, Si2H6 and GeH4) missed its marks, as only 5 gave a saddle in PBE0. With ωB97M-V added for such saddles, 9 of the same cases give one, and ωB97M-V is off by a mean of 10 kJ/mol (6.3%), and most on Si2H6, whose saddle lies under its products. Its changes between like molecules are 83% off, and too few are clear for a verdict.", "notes": ["In enthalpy the saddle lies below the separate products, so parting those takes more than this barrier."], "from_the_separate_reactants_to_the_saddle_without_tunnelling": {"enthalpy_at_298_K_kJ_per_mol": {"ωB97M-V": 147.8, "PBE0-D3(BJ)": 126.8, "r²SCAN-D4": 104.6, "ωB97M(2)": 152.6, "CCSD(T)": 148.3}, "agreement": "The 5 values agree on its sign. They span 48 kJ/mol, or 32% of ωB97M-V's.", "its_parts_kJ_per_mol": {"ωB97M-V electronic energy": 155.7, "spin–orbit shift": -0.1, "PBE0-D3(BJ) zero-point energy": -3.6, "heating to 298 K": -4.1}, "PBE0-D3(BJ)_entropy_at_298_K_J_per_mol_K": -147, "ωB97M-V_Gibbs_energy_at_1_bar_kJ_per_mol": {"298 K": 192, "500 K": 223, "700 K": 254}, "D3(BJ)_dispersion's_part_of_PBE0's_value_kJ_per_mol": -15.3}, "saddle_in_PBE0-D3(BJ)": {"imaginary_wavenumber_cm⁻¹": 552, "breaking": [{"bond": "O–H", "length_Å": 1.451, "order": 0.25}, {"bond": "Ru–C", "length_Å": 3.153, "order": 0.0}], "forming": [{"bond": "C–H", "length_Å": 1.218, "order": 0.58}, {"bond": "Ru–O", "length_Å": 2.049, "order": 0.38}], "moving_hydrogen's_intrinsic_charge_e": 0.28, "centre's_intrinsic_charge_e": 0.69, "atoms_Å": "Ru 0.000 0.000 0.000; C 1.950 2.133 1.261; C 2.607 0.831 1.149; C 1.838 -0.125 1.756; C 0.675 0.529 2.335; C 0.765 1.872 2.068; H 2.534 3.035 1.418; H 3.529 0.652 0.616; H 2.076 -1.175 1.848; H -0.068 0.053 2.959; H 0.048 2.622 2.371; C -3.056 -0.315 -0.607; C -1.963 0.655 -0.220; H -4.024 0.194 -0.657; H -3.157 -1.130 0.112; H -2.875 -0.761 -1.587; H -2.169 1.092 0.764; H -1.922 1.476 -0.943; C -0.098 -0.837 -1.610; O -0.154 -1.364 -2.623; C -0.592 -1.546 0.834; O -0.965 -2.505 1.336; O 0.686 1.683 -0.946; H 1.458 2.237 0.151; H -0.002 2.244 -1.309"}}, "rates": {"method": "Transition-state theory for this one path, with no tunnelling or recrossing, for a free precursor molecule in 100 Pa of the co-reactant. It's capped where the step or its reverse would outrun the collisions of hard spheres 5 Å across. Where the two bind by over about 90 kJ/mol, most of the precursor can be held as their complex, and reacts more slowly than this. It's the forward rate alone, in the high-pressure limit, so a small molecule at a reactor's pressure can be far slower, and a surface far faster. The rates aren't checked against measurements, and an error of 10 kJ/mol changes one 8-fold at 300 °C. The methods share their entropies, whose error can be tenfold too, and isn't in the spread.", "200 °C": {"log10_of_the_rate_per_s": {"ωB97M-V": -14.1, "PBE0-D3(BJ)": -11.8, "r²SCAN-D4": -9.4, "ωB97M(2)": -14.7, "CCSD(T)": -14.2}, "spread_across_methods_in_powers_of_ten": 5.3, "in_ωB97M-V": {"set_by": "the saddle", "ΔH_kJ_per_mol": 148, "log10_of_the_prefactor_of_exp(−ΔH/RT)_per_s": 2.2}}, "300 °C": {"log10_of_the_rate_per_s": {"ωB97M-V": -11.3, "PBE0-D3(BJ)": -9.4, "r²SCAN-D4": -7.3, "ωB97M(2)": -11.7, "CCSD(T)": -11.3}, "spread_across_methods_in_powers_of_ten": 4.4, "in_ωB97M-V": {"set_by": "the saddle", "ΔH_kJ_per_mol": 148, "log10_of_the_prefactor_of_exp(−ΔH/RT)_per_s": 2.2}}, "400 °C": {"log10_of_the_rate_per_s": {"ωB97M-V": -9.2, "PBE0-D3(BJ)": -7.6, "r²SCAN-D4": -5.9, "ωB97M(2)": -9.6, "CCSD(T)": -9.3}, "spread_across_methods_in_powers_of_ten": 3.7, "in_ωB97M-V": {"set_by": "the saddle", "ΔH_kJ_per_mol": 149, "log10_of_the_prefactor_of_exp(−ΔH/RT)_per_s": 2.3}}}, "species": [{"species": "RuCpEt(CO)2", "name": "dicarbonyl(cyclopentadienyl)(ethyl)ruthenium", "formula": "C9H10O2Ru", "spin": "singlet", "spins_tried": ["singlet", "triplet", "quintet"], "starts_relaxed": {"by the learned potential": 46, "by DFT, until clearly higher": 8}, "in_PBE0-D3(BJ)": {"bonds_to_the_centre": [{"ligand": "Cp", "count": 1, "binds": "by 5 of its 5 possible donor atoms", "distances_Å": {"Ru–C": [2.265, 2.267, 2.27, 2.273, 2.274]}, "sum_of_those_bonds'_orders": 1.09, "ligand's_intrinsic_charge_e": -0.31}, {"ligand": "Et", "count": 1, "distances_Å": {"Ru–C": 2.145}, "bond_order": 0.7, "relaxed_force_constant_N_per_m": 186, "ligand's_intrinsic_charge_e": -0.2}, {"ligand": "CO", "count": 2, "distances_Å": {"Ru–C": 1.85}, "bond_order": 1.09, "relaxed_force_constant_N_per_m": 352, "ligand's_intrinsic_charge_e": -0.07}], "angles_degrees": {"C–Ru–C": [87, 90], "C–Ru–Cp": [120, 130]}, "centre's_charge_e": {"intrinsic": 0.64, "Bader": 0.78}, "dipole_moment_D": 3.17, "highest_filled_level_eV": -6.56, "orbital_gap_eV": 5.87, "zero_point_energy_kJ_per_mol": 440.9, "entropy_at_298_K_J_per_mol_K": 464, "strongest_harmonic_infrared_bands_[cm⁻¹,km/mol]": [[601, 57], [824, 68], [2063, 937], [2117, 788], [3019, 50]], "atoms_Å": "Ru 0.000 0.000 0.000; C 1.289 1.782 0.540; C 2.094 0.604 0.635; C 1.554 -0.217 1.645; C 0.407 0.445 2.186; C 0.264 1.679 1.510; H 1.455 2.615 -0.124; H 2.965 0.384 0.038; H 1.936 -1.176 1.956; H -0.217 0.083 2.987; H -0.519 2.401 1.679; C -1.895 2.151 -1.152; C -1.936 0.813 -0.439; H -2.905 2.552 -1.292; H -1.441 2.069 -2.142; H -1.324 2.900 -0.599; H -2.527 0.107 -1.023; H -2.433 0.908 0.530; C 0.215 -0.192 -1.828; O 0.358 -0.303 -2.958; C -0.833 -1.652 0.067; O -1.346 -2.674 0.124"}}, {"species": "H2O", "name": "water", "formula": "H2O", "smiles": "O", "spin": "singlet"}, {"species": "RuEt(OH)(CO)2", "name": "dicarbonyl(ethyl)(hydroxo)ruthenium", "formula": "C4H6O3Ru", "spin": "singlet", "spins_tried": ["singlet", "triplet", "quintet"], "starts_relaxed": {"by the learned potential": 46, "by DFT, until clearly higher": 9}, "in_PBE0-D3(BJ)": {"bonds_to_the_centre": [{"ligand": "Et", "count": 1, "distances_Å": {"Ru–C": 2.066}, "bond_order": 0.88, "relaxed_force_constant_N_per_m": 215, "ligand's_intrinsic_charge_e": -0.08}, {"ligand": "OH", "count": 1, "distances_Å": {"Ru–O": 1.896}, "bond_order": 0.6, "relaxed_force_constant_N_per_m": 338, "ligand's_intrinsic_charge_e": -0.5}, {"ligand": "CO", "count": 2, "distances_Å": {"Ru–C": 1.825}, "bond_order": 1.2, "relaxed_force_constant_N_per_m": 282, "ligand's_intrinsic_charge_e": -0.06}], "angles_degrees": {"C–Ru–C": [82, 92, 93], "C–Ru–O": [93, 138, 139]}, "centre's_charge_e": {"intrinsic": 0.71, "Bader": 0.98}, "dipole_moment_D": 1.67, "highest_filled_level_eV": -7.57, "orbital_gap_eV": 5.42, "zero_point_energy_kJ_per_mol": 253.0, "entropy_at_298_K_J_per_mol_K": 415, "strongest_harmonic_infrared_bands_[cm⁻¹,km/mol]": [[561, 154], [647, 149], [1215, 97], [2051, 1027], [2118, 572]], "atoms_Å": "Ru 0.000 0.000 0.000; C -0.538 -0.042 -3.057; C 0.260 -0.664 -1.939; H -1.612 -0.171 -2.915; H -0.340 1.026 -3.156; H -0.279 -0.510 -4.012; H 1.334 -0.533 -2.101; H 0.057 -1.736 -1.858; O 1.297 -1.195 0.696; H 1.830 -1.834 0.220; C -0.092 1.746 -0.522; O -0.081 2.844 -0.851; C -1.813 0.097 -0.194; O -2.954 0.089 -0.304"}}, {"species": "CpH", "name": "cyclopentadiene", "formula": "C5H6", "smiles": "C1=CCC=C1", "spin": "singlet"}], "run_times": ["search over shapes, conformers and spins, with the learned potential OrbMol-v2, 4 runs (3 to 22 atoms): 13 to 168 s each on 4 vCPUs (AMD EPYC, Intel Xeon).", "PBE0-D3(BJ) relaxations and vibrations, in the DFT code (22 atoms): 647 s on 16 vCPUs (AMD EPYC).", "single points in four functionals, with PBE0's charges and bond orders, in the DFT code, 2 runs (22 to 25 atoms): 121 to 143 s each on 16 vCPUs (AMD EPYC).", "PBE0-D3(BJ) relaxations and vibrations, in the DFT code, 2 runs (3 to 11 atoms): 7 to 23 s each on 4 vCPUs (AMD EPYC).", "single points in four functionals, with PBE0's charges and bond orders, in the DFT code, 2 runs (3 to 11 atoms): 13 to 40 s each on 4 vCPUs (AMD EPYC).", "PBE0-D3(BJ) relaxations and vibrations, in the DFT code (14 atoms): 658 s on 8 vCPUs (AMD EPYC).", "single points in four functionals, with PBE0's charges and bond orders, in the DFT code (14 atoms): 90 s on 8 vCPUs (AMD EPYC).", "PBE0 single points without and with spin–orbit coupling, in the DFT code, 2 runs (22 to 25 atoms): 18 to 22 s each on 8 vCPUs (AMD EPYC).", "CCSD(T) in a triple-zeta basis, and MP2 in a quadruple-zeta one, in the DFT code, 2 runs (22 to 25 atoms): 37 to 54 s each on one H200.", "PBE0 single points without and with spin–orbit coupling, in the DFT code, 3 runs (3 to 14 atoms): 3 to 14 s each on 4 vCPUs (AMD EPYC).", "CCSD(T) in a triple-zeta basis, and MP2 in a quadruple-zeta one, in the DFT code (3 atoms): 3 s on 4 vCPUs (AMD EPYC).", "CCSD(T) in a triple-zeta basis, and MP2 in a quadruple-zeta one, in the DFT code (14 atoms): 265 s on 16 vCPUs (AMD EPYC).", "CCSD(T) in a triple-zeta basis, and MP2 in a quadruple-zeta one, in the DFT code (11 atoms): 24 s on 8 vCPUs (AMD EPYC).", "search for the saddle point, with the learned potential OrbMol-v2 (25 atoms): 613 s on 4 vCPUs (AMD EPYC).", "PBE0-D3(BJ) saddle search and vibrations, in the DFT code (25 atoms): 186 s on 16 vCPUs (AMD EPYC)."]}